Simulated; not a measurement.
{"formula": "Li2RaSe2", "space_group": "I4/mmm", "property": "refractive index and optical absorption", "method": {"name": "r²SCAN by independent particles, moved to HSE06's gap, without excitons, local fields, phonons or spin–orbit coupling", "program": "dft", "known_error": "In our tests on 54 crystals with direct gaps over 1.2 eV, it missed the refractive index measured below the gap by 3% on average, while Abbe numbers were about a quarter too high, and absorption near the edge was often only half the measured."}, "notes": ["The onsets share the error of HSE06's gap. In our tests on 150 semiconductors to which it gave 1 to 4 eV, HSE06 missed the measured gap by 0.3 eV on average, and was up to about 1 eV too narrow in ionic ones.", "The remaining notes are on the crystal's structure and ground state.", "Nearly all the compounds of Ra from which the hull is built are copies of like elements' compounds, so a missing competing phase is likelier than usual.", "The gap in r²SCAN is typically 20 to 30% too narrow, by our tests."], "caution": "Some of these results are doubtful; see the notes after them.", "values": {"refractive_index_at_long_wavelengths": 2.23, "electronic_permittivity": 4.96, "refractive_index_at_589_nm": 2.34, "refractive_index_at_589_nm_by_polarisation": {"across c": 2.33, "along c": 2.35}, "birefringence_at_long_wavelengths": 0.008, "birefringence_at_589_nm": 0.017, "abbe_number": 15, "onset_of_direct_absorption_at_1_per_μm_eV": 3.17, "onset_above_band_gap_eV": 0.33, "onset_of_direct_absorption_at_10_per_μm_eV": 3.97, "direct_absorption_at_589_nm_per_μm": 0, "efficiency_of_an_ideal_solar_cell_0.5_μm_thick_by_direct_absorption_percent": 2.7}, "structure": {"cell": {"a": 4.206, "c": 13.656}, "sites": [["Li", "4d", 0, 0.5, 0.25], ["Ra", "2a", 0, 0, 0], ["Se", "4e", 0, 0, 0.3594]], "relaxed_in": "r²SCAN", "starting_structure": "a guess, made by putting other elements into another crystal's structure, with its cell estimated from like compounds, by learned potentials and a fit to DFT's volumes"}, "ground_state": {"method": "r²SCAN", "program": "dft", "energy_above_hull_meV_per_atom": 10, "magnetic_order": "none"}, "notes_on_the_results": {"notes": ["Every transition is moved up by 0.42 eV, which makes the least direct gap 2.84 eV, as in HSE06. That is also its band gap.", "The transition across r²SCAN's least direct gap, at Γ, is forbidden or nearly so: its Kane energy 2|p|²/m is under 0.01 eV. The first transition at that point whose mean Kane energy is 1 eV or more lies 0.31 eV higher.", "Direct absorption that is under 1 per μm, but can still matter in a thick piece, begins at the least direct gap of 2.84 eV.", "Some polarisation reaches 1 per μm at 3.15 eV, and at 3.66 eV all of them do, a spread of 0.51 eV. By axis, it is first reached at 3.15 eV across c and 3.66 eV along c.", "Up to 10 eV, the mean ε₂, smoothed by 0.1 eV, has peaks of 9.6 at 5.6 eV and 8.9 at 6.7 eV.", "Sunlight (AM1.5G) offers 2.8 mA/cm² above the band gap of 2.84 eV, of which a film 500 nm thick on a mirror, with no reflection at its front, absorbs 1.2. With only the radiative loss of a perfect absorber with that gap, a film's efficiency would be 2.7%.", "Spin–orbit coupling, which is left out, narrows the least direct gap by 0.11 eV, and may move the onsets by as much. The Abbe number would be lower, with the edge so near to blue light."]}, "run_times": {"this_property": ["HSE06 single point (5 atoms, 72 k-points): 17 s on 16 vCPUs (Intel Xeon).", "r²SCAN single point with independent-particle optics, 2 runs (5 atoms, 147 k-points): 9 s (1 k-point for the optics, 15 empty bands) and 62 s (28 empty bands, k·p interpolation between the k-points) on 4 vCPUs (Intel Xeon).", "Together these used 9.3 vCPU-minutes."]}}